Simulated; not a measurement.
{"formula": "RbKBi2S4", "space_group": "C2", "property": "effective masses", "method": {"name": "r²SCAN+rVV10 without spin–orbit coupling or phonons, as the bare bands' conductivity masses, averaged over each edge's carriers at 300 K", "program": "The DFT code and BoltzTraP2 26.3.1", "known_error": "Without spin–orbit coupling, masses in compounds of Tl, Pb, Bi, Po or At can be far off, and in our tests on two lead chalcogenides were about four times the measured ones or more."}, "notes": ["A carrier's mass is the harmonic mean over directions.", "The distance to the next band is the least at one k-point, among the states within 0.1 eV of the edge.", "Spin–orbit coupling on its heavy atoms can change the masses markedly.", "Coordinates of k are in the reciprocal axes of the conventional cell.", "The remaining notes are on the crystal's structure and ground state.", "Without spin–orbit coupling, the gap in r²SCAN+rVV10 of a compound of Pb, Bi or Po can be far wider than the real one, as it is in PbTe and Bi₂Te₃.", "With spin–orbit coupling a gap in r²SCAN+rVV10 is usually too narrow, so it needn't be nearer the real one than the gap without."], "values": {"electron_mass_mₑ": 0.49, "electron_masses_by_direction_mₑ": {"at 12° from a": 0.3, "along b": 0.4, "at 12° from the normal to the ab plane": 3.2}, "electron_density_of_states_mass_mₑ": 1.2, "effective_density_of_conduction_states_at_300_K_per_cm3": 3.2e+19, "conduction_bottom_at": "near k = (0.97, 0, −0.55)", "distance_to_the_next_conduction_band_eV": 0.01, "hole_mass_mₑ": 2.0, "hole_masses_by_direction_mₑ": {"at 20° from a": 1.3, "along b": 1.9, "at 20° from the normal to the ab plane": 5.2}, "hole_density_of_states_mass_mₑ": 2.2, "effective_density_of_valence_states_at_300_K_per_cm3": 8.4e+19, "valence_top_at": "zone-boundary point k = (0, 1, 0)", "distance_to_the_next_valence_band_eV": 0.21}, "structure": {"cell": {"a": 8.884, "b": 9.09, "c": 7.149, "beta": 121.88}, "sites": [["Rb", "2a", 0, 0, 0], ["K", "2b", 0, 0.7385, 0.5], ["Bi", "2a", 0, 0.459, 0], ["Bi", "2b", 0, 0.2819, 0.5], ["S", "4c", 0.2073, 0.4609, 0.4675], ["S", "4c", 0.2078, 0.2794, 0.9703]], "relaxed_in": "r²SCAN+rVV10", "starting_structure": "a calculated one from the Open Quantum Materials Database"}, "ground_state": {"method": "r²SCAN+rVV10", "program": "dft", "energy_above_hull_meV_per_atom": 61, "magnetic_order": "none"}, "run_times": {"this_property": ["r²SCAN+rVV10 single point with band energies, 5 runs (8 atoms, 36 k-points): from 10 s (bands at 72 k-points) to 30 s (bands at 275 k-points) on 16 vCPUs (Intel Xeon), summing to 1.7 min.", "r²SCAN+rVV10 single point with band energies (8 atoms, 36 k-points, bands at 1 k-point): 10 s on 4 vCPUs (Intel Xeon).", "BoltzTraP2, band interpolation and Boltzmann transport (8 atoms, 4 bands, 575 irreducible k-points): 5 s on 4 vCPUs (AMD EPYC).", "Together these used 28 vCPU-minutes."]}}